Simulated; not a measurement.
{"property": "capture of carriers at a defect's level", "host": "α-Al₂O₃", "formula": "Al2O3", "space_group": "R-3c", "defect": "Y on a site of Al next to a vacancy of Al", "symbol": "Y_Al–v_Al", "level": "(+3/+2)", "series": ["Capture at the levels of Y_Al–v_Al in α-Al₂O₃", "Capture at the (+3/+2) level of Y_Al in α-Al₂O₃, alone and with a neighbouring defect", "Capture at the (+3/+2) level of v_Al in α-Al₂O₃, alone and with a neighbouring defect"], "method": "Every value is calculated by DFT, and not measured, in our plane-wave PAW DFT code. Each is under its method's name: the screened hybrid HSE06; DD-r²SCAN, which is r²SCAN with a share of 1/ε∞ = 0.322 of unscreened exact exchange; the middle-range hybrid HISS; or plain r²SCAN, whose gap is too narrow. The cell has 190 sites, on r²SCAN's lattice, with one mean-value k-point and smooth cutoffs centred on 510 eV (HSE06 and HISS) and 540 eV (DD-r²SCAN and r²SCAN). Each charge's start came from a search of many sites, shapes and spins in r²SCAN and HSE06, on an earlier build. HSE06 relaxed those starts. To find two states that a downhill path joins, one charge's structure is then given the other charge and relaxed. Each method relaxed both states at those spins, and followed each along the line through the minima, with closed shells kept unpolarised. Lower electronic states were searched for at both minima's structures, and not at the other points. The points take a looser SCF tolerance than the default, which moved a test's energy by under 0.2 meV. Where the carrier leaves its orbital on the defect, the difference of the two curves is extended as a straight line. Levels have Kumagai and Oba's correction (Phys. Rev. B 89, 195205), and count from that method's own band edges. The ions beyond the cell are added, as a second vibration that a point charge displaces, to the relaxation energies, Huang–Rhys factors, light, barriers and cross-sections. Cross-sections follow Alkauskas, Yan and Van de Walle (Phys. Rev. B 90, 075202), on each method's anharmonic curves. All take HSE06's electron–phonon coupling with the bands within 26 meV of the edge, uncorrected for the cell's charge, and a point charge's Sommerfeld factor at HSE06's harmonic mean mass. That analysis is by our own code. There is no spin–orbit coupling, dispersion term, vibrational entropy or narrowing of the gap by vibrations.", "lab_check": {"result": "This kind missed most of the marks that were set before it was compared with measurements. Only its levels passed. The figures are HSE06's, mostly for Si, Ge and GaN, and no gate oxide or silicon nitride was checked.", "levels": "Passed in HSE06 and DD-r²SCAN, and missed in the other two. 55 of 57 were found, and missed by 0.13 eV on average (10% of the gap), and by up to 0.67. DD-r²SCAN's missed by 0.13, HISS's by 0.18 and r²SCAN's by 0.28. Differences within a host missed by 0.14 eV, which is 90% of their mean size, though those over 0.2 eV had the right sign in 93% of pairs. The only three in oxides (Ga₂O₃ and ZnO) were all about 0.4 eV too shallow (34 to 71% of their depth). HSE06's gaps of GaN and AlN are 8% too narrow, and the other hybrids' 5 to 16% too wide. Oxides' gaps may be further off.", "relaxation_energies": "Missed. 20 were too large by 0.17 eV on average (53% of the measured mean), as an offset and not a factor, and the other hybrids' were larger still. In GaN about 0.07 eV of that comes from how the measured ones are defined. Changes within a host were good to 28%, and those over 0.1 eV had the right sign in 96% of pairs. Ten phonon energies were 37% too low, largely as they leave out the ions beyond the cell.", "light": "Missed. All 16 energies were too low, by 0.45 eV on average (17%; DD-r²SCAN's missed by 12% and HISS's by 11%) and by up to 1.3 in ZnO, though changes over 0.2 eV within a host all had the right sign. Ten widths in GaN were within 11% on average, but their order was unreliable.", "cross_sections": "Missed badly. 30 of 44 got a value. The 16 that release under three times their relaxation energy were off by a median factor of 10, and by up to 10⁵. The other 14 were off by a median factor of about 6,000, and by up to 10¹⁰ or more, nearly all too low, as were all 7 at attractive centres.", "barriers": "Missed. The cross-sections' own had a value for only 11, which missed by 0.02 eV on average, or as much as their size. Of the 16 classical barriers on the curves, 8 were under 0.1 eV, and the rest were 0.12 to 2.3 eV. So a high barrier or a small cross-section here doesn't show that the real capture is slow."}, "known_error": "A random sample, of 69 levels of 25 defects, was repeated in HSE06 in a cell about twice as large, at one k-point. In gaps over 2 eV the levels moved by 0.3% of the gap on average, the relaxation energies by 1.5% of their mean and the barriers by 5% of theirs. In narrower gaps those were 1.3%, 7% and 27%, the last mostly in a few cases. Cross-sections typically moved under twofold, but at worst by over 10⁵ (in Ge). By the later, fuller set of those repeats, about one in nine distances between the minima, and one in seven Huang–Rhys factors, moved by 10% or more. Searching 26 crossings in all coordinates changed their barriers by about 20% of their mean, and lowered 5 by over 0.1 eV. In a small cell, VASP's HSE06 repeated 172 sums of the two relaxation energies to 0.3% of their mean in the wider gaps, and to 0.5% in the narrower. In one more it ended in another electronic state, and was 55% higher. A barrier that rests on an extended curve is rough. Searching 61 defects again, with three times the random moves, found a lower state at 7 of their 183 stable charges (4%).", "definitions": "Q is the mass-weighted distance along the straight line from the higher charge's minimum (x = 0) to the lower's (x = 1). A charge's relaxation energy is its energy at the other's structure above its own minimum. Its phonon energy is from the cell's curvature along Q about that minimum, and its Huang–Rhys factor counts the phonons in its relaxation. A barrier on the curves is the least classical energy at which the two states meet, with the carrier at its band's edge. Tunnelling or a crossing off the line can make a real activation energy far lower, and a repulsive centre's field adds to it. Marcus's is (released − λ)²/4λ, for the mean relaxation energy λ, where the two are within twofold. A capture is inverted if it releases more than the final charge's relaxation energy. Light's energies are vertical ones, between the level and that band's edge. They're given where they lie in the gap and both charges keep the carrier on the defect, and don't show that it glows. A width is at half height, for a Gaussian. It takes one vibration along the line for all those in the cell, and so is narrower than they would give wherever soft and stiff ones both take part. A cross-section is for direct capture by many phonons alone, into one final structure, and is the coefficient over √(3kT/m), with the density-of-states mass. It leaves out capture through excited or hydrogen-like states, other vibrations, Auger capture and light, so a real one can be far larger. The carrier is taken to be in its band, though many oxides trap holes by themselves. A host's atom between the sites, with an empty site beside it, has sometimes just swung aside by about 1 Å, with its bonds whole. A small v is a vacancy.", "notes_with_values_in_HSE06_unless_they_name_another_method": ["Some of these results are doubtful; see the notes after them."], "band_gap_eV": {"HSE06": 8.11, "DD-r²SCAN": 10.15, "HISS": 9.45, "r²SCAN": 7.15}, "level_above_valence_band_eV": {"HSE06": 0.1, "DD-r²SCAN": 1.19, "HISS": 0.64, "r²SCAN": -0.54}, "distance_between_the_minima_u½Å": {"HSE06": 2.37, "DD-r²SCAN": 2.4, "HISS": 2.45, "r²SCAN": 2.16}, "longest_move_of_an_atom_Å": {"HSE06": 0.21, "DD-r²SCAN": 0.22, "HISS": 0.23, "r²SCAN": 0.21}, "part_of_each_relaxation_energy_from_ions_beyond_the_cell_eV": 0.39, "states": [{"charge": 3, "net_spin_μB": 2, "structure_in_HSE06": "One Y lies 0.44 Å from a 6-fold site of Al, with 9 O at 2.10 to 3.06 Å. A 6-fold site of Al is empty, 2.60 Å from the Y. Of the host's other atoms, these have drawn together: O–O from 2.53 to 1.45 Å.", "relaxation_is_a_rough_one_from_an_extended_curve_in": "HSE06 and HISS", "relaxation_energy_eV": {"HSE06": 1.38, "DD-r²SCAN": 1.75, "HISS": 1.78}, "phonon_energy_meV": {"HSE06": 41, "DD-r²SCAN": 45, "HISS": 44}, "Huang_Rhys_factor": {"HSE06": 28.0, "DD-r²SCAN": 34.0, "HISS": 35.0}}, {"charge": 2, "net_spin_μB": 1, "structure_in_HSE06": "One Y lies 0.45 Å from a 6-fold site of Al, with 10 O at 2.09 to 3.05 Å. A 6-fold site of Al is empty, 2.56 Å from the Y. Of the host's other atoms, these have drawn together: O–O from 2.53 to 1.44 Å. Of the host's other atoms, these have drawn apart: Al–O from 1.86 to 2.46 Å.", "relaxation_energy_eV": {"HSE06": 1.39, "DD-r²SCAN": 1.8, "HISS": 1.81, "r²SCAN": 0.95}, "phonon_energy_meV": {"HSE06": 47, "DD-r²SCAN": 50, "HISS": 50}, "Huang_Rhys_factor": {"HSE06": 25.0, "DD-r²SCAN": 32.0, "HISS": 32.0}}], "electron_capture": {"reaction": "Y_Al–v_Al(+3) + e⁻ → Y_Al–v_Al(+2)", "centre": "attractive", "energy_released_eV": {"HSE06": 8.01, "DD-r²SCAN": 8.96, "HISS": 8.8, "r²SCAN": 7.69}, "barrier_rests_on_an_extended_curve_in": "HSE06, DD-r²SCAN and HISS", "barrier_on_the_curves_eV": {"HSE06": "over 2.5", "DD-r²SCAN": "over 2.5", "HISS": "over 2.5"}, "Marcus's_barrier_eV": {"HSE06": "over 2.5", "DD-r²SCAN": "over 2.5", "HISS": "over 2.5"}, "emitted_light_eV": {"HSE06": 6.62, "DD-r²SCAN": 7.16, "HISS": 6.99, "r²SCAN": 6.74}, "no_cross_section": "No usable electron–phonon coupling was obtained."}, "hole_capture": {"reaction": "Y_Al–v_Al(+2) + h⁺ → Y_Al–v_Al(+3)", "centre": "repulsive", "energy_released_eV": {"HSE06": 0.1, "DD-r²SCAN": 1.19, "HISS": 0.64, "r²SCAN": -0.54}, "barrier_on_the_curves_eV": {"DD-r²SCAN": 0.05}, "Marcus's_barrier_eV": {"HSE06": 0.3, "DD-r²SCAN": 0.05, "HISS": 0.19}, "absorbed_light_that_frees_the_carrier_eV": {"HSE06": 1.49, "DD-r²SCAN": 2.99, "HISS": 2.45, "r²SCAN": 0.41}, "no_cross_section": "No usable electron–phonon coupling was obtained."}, "agreement_between_methods": {"the_level_lies": {"in the gap's lower half": "HSE06, DD-r²SCAN and HISS", "outside the gap": "r²SCAN"}, "the_lower_barrier_on_the_curves_is": {"the hole's": "HSE06, DD-r²SCAN and HISS"}, "the_electron's_capture_is": {"inverted": "HSE06, DD-r²SCAN and HISS"}, "the_hole's_capture_is": {"not inverted": "HSE06, DD-r²SCAN and HISS"}, "range_of_λ_among_the_hybrids_as_percent_of_its_mean": 25}, "atoms_in_HSE06": {"orbital_that_takes_the_carrier": "By Löwdin's projections at x = 0.5 and one k-point, which can make like atoms differ, it has 59% on O9 (mostly p) and 16% on O12 (mostly p), and 5% on the half of the atoms that is furthest from the defect.", "bonds_and_near_distances_that_change_most_Å_from_+3_to_+2": ["O9–Y1 3.181 → 2.912", "O9–O12 2.38 → 2.64", "O9–Al2 2.134 → 1.908", "Al3–O1 2.133 → 1.953", "Al1–O11 1.926 → 2.086", "O7–O9 4.347 → 4.197", "Al4–O2 2.315 → 2.459", "O9–O3 3.110 → 2.985", "O4–O1 3.505 → 3.630", "O2–Al2 2.116 → 2.006"], "shortest_distances_between_a_vacancy's_neighbours_Å": ["O–O 1.45 → 1.44 (2.53 in the perfect crystal)", "O–O 2.50 → 2.52 (2.53 in the perfect crystal)", "O–O 2.61 → 2.54 (2.73 in the perfect crystal)", "O–O 2.61 → 2.57 (2.62 in the perfect crystal)", "O–O 2.70 → 2.61 (2.53 in the perfect crystal)", "O–O 2.91 → 2.87 (2.62 in the perfect crystal)"], "columns": "atom | place at x = 0, in Å from the defect's middle | move to x = 1, in Å | moments at x = 0 and 1, in μB | Bader charges likewise", "nearest_atoms": ["Y1 | 0.07 1.24 -0.40 | -0.07 -0.04 0.00 | 0.01 0.01 | 2.25 2.26", "O1 | 0.73 -0.78 -0.98 | 0.18 0.09 0.04 | 0.02 0.00 | -0.90 -0.91", "O2 | 0.80 -2.22 -0.91 | 0.07 0.09 0.00 | 0.00 0.00 | -0.83 -0.83", "O3 | -0.92 0.32 1.37 | 0.00 0.03 0.04 | 0.74 0.71 | -1.00 -1.01", "O4 | -1.10 -2.77 1.24 | 0.01 0.00 0.00 | 0.74 0.73 | -1.03 -1.05", "O5 | 0.95 3.06 -0.94 | -0.01 -0.04 -0.01 | 0.00 0.00 | -1.64 -1.65", "O6 | -1.92 1.61 -0.96 | -0.03 0.02 -0.01 | 0.01 0.00 | -1.64 -1.64", "O7 | 1.86 -1.34 1.30 | 0.03 -0.01 0.01 | -0.73 -0.72 | -1.04 -1.05", "O8 | 1.45 1.52 1.31 | -0.01 -0.01 -0.01 | 0.00 0.00 | -1.66 -1.66", "O9 | -1.72 -1.27 -1.18 | 0.16 0.11 0.10 | 0.71 0.01 | -1.06 -1.69", "O10 | -0.84 2.71 1.26 | -0.01 0.00 0.01 | 0.12 0.14 | -1.58 -1.57", "Al1 | -2.51 -2.61 -0.10 | 0.11 0.13 -0.07 | 0.03 0.01 | 2.59 2.59", "Al2 | -0.10 -1.26 -2.57 | -0.08 -0.02 0.17 | 0.01 0.00 | 2.58 2.59", "Al3 | 2.48 0.04 -1.89 | -0.01 -0.02 0.01 | 0.00 0.00 | 2.58 2.58", "Al4 | -0.14 -4.10 -1.88 | -0.01 -0.04 -0.02 | 0.00 0.00 | 2.58 2.58", "O11 | -3.13 -3.86 1.22 | 0.01 0.02 0.00 | 0.13 0.14 | -1.62 -1.61", "O12 | -3.17 -1.14 -3.06 | -0.04 0.03 -0.08 | 0.17 0.00 | -1.59 -1.73"]}, "curves_in_HSE06": {"columns": "x | Q in u½Å | the cell's energy in eV above its own minimum, of Y_Al–v_Al(+3) | of Y_Al–v_Al(+2). Brackets mark a point that the curve leaves out, as one charge's electrons are changing their state there or before it, and a dash one that wasn't obtained.", "points": ["-1.47 | -3.48 | 2.613 | (4.164)", "-1.09 | -2.58 | 1.408 | (2.840)", "-0.72 | -1.71 | 0.606 | (1.925)", "-0.36 | -0.85 | 0.146 | (1.350)", "0.00 | 0.00 | 0.000 | (0.994)", "0.25 | 0.59 | 0.069 | 0.686", "0.50 | 1.18 | 0.270 | 0.338", "0.75 | 1.78 | 0.572 | 0.088", "1.00 | 2.37 | (0.818) | 0.000", "1.32 | 3.12 | (0.976) | 0.152", "1.63 | 3.85 | (1.417) | 0.613", "1.93 | 4.58 | (2.195) | 1.415", "2.25 | 5.33 | – | 2.618"]}, "host_crystal": {"primitive_cell_Å": ["-4.7596 0.0000 0.0000", "2.3798 -4.1219 0.0000", "-2.3798 1.3740 4.3321"], "supercell_matrix": [[-2, -3, -1], [0, 2, -1], [3, 0, -1]], "nearest_image_Å": 12.7, "means_over_directions_in_r²SCAN": {"optical_permittivity": 3.1, "static_permittivity": 10.1, "mean_longitudinal_optical_phonon_meV": 108}, "masses_of_one_band_and_valley_in_HSE06": {"electron": {"density_of_states": 0.38, "harmonic_mean": 0.38}, "hole": {"density_of_states": 2.1, "harmonic_mean": 0.9}}}, "notes_on_the_results": {"notes_with_values_in_HSE06_unless_they_name_another_method": ["The search for starts, in HSE06 or r²SCAN, met a state well under its own lowest Y_Al–v_Al(+3), at this charge or another, in which the host had rearranged further or another defect had formed. That state wasn't taken as a start.", "Y_Al–v_Al(+3) has opposed moments, and may be a broken-symmetry stand-in for its true spin state.", "The search for starts, in HSE06 or r²SCAN, met a state well under its own lowest Y_Al–v_Al(+2), at this charge or another, in which the host had rearranged further or another defect had formed. That state wasn't taken as a start.", "In the search for starts Y_Al–v_Al(+2) had another spin within 0.1 eV, so its spin is undecided.", "In r²SCAN the search's lowest Y_Al–v_Al(+2) had a net spin of 3 μB, but that method's values here are at HSE06's spin.", "Y_Al–v_Al(+2) has opposed moments, and may be a broken-symmetry stand-in for its true spin state.", "When the lowest Y_Al–v_Al(+3) was given an electron, it relaxed to a state 0.33 eV above the lowest Y_Al–v_Al(+2), which has a net spin of 1 μB against this one's 3.", "In HSE06 Y_Al–v_Al(+2) changes its electronic state on the way to the conduction band, probably as its remaining hole hops to the carrier's atom. Its curve is extended from before that change.", "In DD-r²SCAN and HISS the carrier changes its orbital on the defect between the minima. The curves keep to one orbital, so barriers beyond that change are less sure.", "In r²SCAN the level lies outside the gap, so one of the two charges would give up its carrier to a band.", "In r²SCAN the two states didn't keep one localised orbital and their own minima along the line, so there are no curves."]}, "run_times": ["HSE06 relaxation and search for lower electronic states in our DFT code, 4 runs (189 atoms): 27 to 46 s each on one H100.", "HSE06 in our DFT code: both charges' relaxations, the points of both curves, and the searches for lower electronic states (189 atoms): 215 s on one H100.", "HSE06 relaxation of the perfect supercell, and band edges in the primitive cell, in our DFT code (190 atoms): 22 s on one H200.", "HSE06 electron–phonon couplings with the band edges in our DFT code (189 atoms): 78 s on one H100.", "DD-r²SCAN in our DFT code: both charges' relaxations, the points of both curves, and the searches for lower electronic states (189 atoms): 347 s on one H100.", "DD-r²SCAN relaxation of the perfect supercell, and band edges in the primitive cell, in our DFT code (190 atoms): 14 s on one H200.", "HISS in our DFT code: both charges' relaxations, the points of both curves, and the searches for lower electronic states (189 atoms): 314 s on one H100.", "HISS relaxation of the perfect supercell, and band edges in the primitive cell, in our DFT code (190 atoms): 28 s on one H200.", "r²SCAN in our DFT code: both charges' relaxations, the points of both curves, and the searches for lower electronic states (189 atoms): 1,257 s on 32 vCPUs (AMD EPYC 9755).", "r²SCAN relaxation of the perfect supercell, and band edges in the primitive cell, in our DFT code (190 atoms): 12 s on 32 vCPUs (AMD EPYC)."]}